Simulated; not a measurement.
{"formula": "Hf2ZrNi2Rh2As4", "space_group": "Pm", "property": "orbital make-up of the electronic states", "method": {"name": "r²SCAN, with Löwdin's projections of the states", "program": "our DFT code", "known_error": "In our tests on 61 crystals, our DFT code and VASP agreed within 0.05 eV on a centre and 1 point on a share nine times in ten, but another choice of orbitals often changes a share by 10 to 60% of itself, and typically moves a centre by 0.1 eV, or by 0.3 for an early metal's d and 0.7 for a metal's p."}, "notes": ["Our DFT code projects the states on free atoms' orbitals, made orthogonal by Löwdin's method, and our own script averages over energy, so counts and shares are approximate.", "A shell's centre is the mean energy of the middle 80% of its filled states, over all its element's atoms, and its marks are the means around their 10% and 90% points. Its count includes its share of the bonds, so a formally empty shell has one too.", "Energies are from the Fermi level, and states are counted down to −12 eV, or −17 for Hf 5d, Zr 4d, As 4s and As 4p. A shell may have gaps between its marks, so its centre is a mean and needn't be a level. Weight in a distant band can pull a mark far out, and the centre too.", "Densities of states are of both spins, and are converged to about 5%, except beside narrow peaks and in dips. Those at the Fermi level are averaged over about 0.1 eV, so beside a steep edge they take in its tail.", "The rest of the states lies in shells that aren't named, such as most elements' outer s, or in no orbital, as between the atoms. Most metals' empty p shells aren't projected on, so their neighbours' counts and shares take in part of that weight.", "These states are calculated without spin–orbit coupling, which would split Hf 5d."], "structure": {"cell": {"a": 6.459, "b": 3.848, "c": 7.35, "beta": 90.33}, "sites": [["Hf", "1a", 0, 0, 0], ["Hf", "1b", 0.4532, 0.5, 0.5142], ["Zr", "1a", 0.5203, 0, 0.1448], ["Ni", "1a", 0.6059, 0, 0.7702], ["Ni", "1b", 0.3431, 0.5, 0.884], ["Rh", "1a", 0.1423, 0, 0.3881], ["Rh", "1b", 0.8153, 0.5, 0.257], ["As", "1a", 0.2345, 0, 0.712], ["As", "1a", 0.7622, 0, 0.4744], ["As", "1b", 0.218, 0.5, 0.1922], ["As", "1b", 0.7243, 0.5, 0.9167]], "relaxed_in": "r²SCAN", "starting_structure": "a calculated one from the Open Quantum Materials Database"}, "values": {"filled_shells": {"Hf 5d": {"electrons_per_atom": 3.1, "centre_eV": -2.97, "lower_mark_eV": null, "upper_mark_eV": -0.5}, "Zr 4d": {"electrons_per_atom": 3.1, "centre_eV": -2.83, "lower_mark_eV": -7.4, "upper_mark_eV": -0.4}, "Ni 3d": {"electrons_per_atom": 8.9, "centre_eV": -2.15, "lower_mark_eV": -4.0, "upper_mark_eV": -0.9}, "Rh 4d": {"electrons_per_atom": 8.3, "centre_eV": -2.78, "lower_mark_eV": -5.1, "upper_mark_eV": -0.8}, "As 4s": {"electrons_per_atom": 1.5, "centre_eV": -12.08, "lower_mark_eV": -12.9, "upper_mark_eV": -8.0}, "As 4p": {"electrons_per_atom": 3.7, "centre_eV": -4.28, "lower_mark_eV": -6.3, "upper_mark_eV": -1.1}}, "states_at_the_fermi_level_per_eV_per_atom": 0.64, "mean_states_per_eV_per_atom_in_ranges_from_the_fermi_level": {"−1.5 to 0 eV": 0.74, "−0.3 to 0 eV": 0.76, "0 to 0.3 eV": 0.37, "0 to 1.5 eV": 0.39}, "shares_at_the_fermi_level_percent": {"Rh 4d": 29, "As 4p": 19, "Hf 5d": 18, "Ni 3d": 18, "Zr 4d": 12, "As 4s": 1, "the rest": 5}, "states_at_the_fermi_level_per_eV_per_atom_of_its_element": {"Hf 5d": 0.62, "Zr 4d": 0.81, "Ni 3d": 0.61, "Rh 4d": 1.0, "As 4s": 0.02, "As 4p": 0.33}}, "ground_state": {"method": "r²SCAN", "program": "our DFT code", "energy_above_hull_meV_per_atom": 73, "magnetic_order": "none"}, "notes_on_the_results": {"notes": ["Part of Hf 5d lies far down, among the s bands, which pull its lower mark down to −8.3 eV, so that isn't given as a value.", "Within 1.5 eV of the Fermi level the density of states, per eV and atom and averaged over about 0.1 eV, is highest (1.34) at the lower end of that range. Within 1.5 eV of the Fermi level it is lowest (0.20) at +0.60 eV."]}, "run_times": {"this_property": ["Our DFT code, r²SCAN single point with density of states (11 atoms, 270 k-points, 1,530-point k-mesh for the density of states): 1.7 min on 16 vCPUs (AMD EPYC)."]}}